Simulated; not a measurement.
{"formula": "Ag5F", "space_group": "Cm", "property": "relaxed structure and formation energy", "method": {"name": "r²SCAN", "program": "dft", "known_error": "On alloys and other crystals with few anions or none in our tests, it missed measured formation enthalpies by 0.05 eV per atom and volumes by 1.5% on average. Its competing phases and elements may have used any of our builds. Put on one zero, their energies agreed within 0.13 meV per atom in nine of ten, but about one magnetic run in fifty ended in another state."}, "notes": ["A learned potential took the relaxation's first steps, and DFT finished it. No distortion of lower symmetry was looked for, except any that an order of spins or orbitals brings, so the crystal may be unstable against one.", "The hull is built from a list of measured and predicted phases of these elements, in the same method. Most of those were relaxed by a learned potential and then loosely by DFT, which in a few left the potential's cell as it was.", "In our tests the cohesive energies of 22 transition metals missed by 0.4 eV per atom on average, and a compound carries its elements' errors in proportion.", "The states at the Fermi level are averaged over about 0.1 eV.", "A label such as Ag1 counts that element's sites, in the structure's order.", "The formation energy is relative to fcc Ag and F₂ molecules.", "Our list of phases has no other structure of this formula, so none was compared."], "structure": {"cell": {"a": 14.237, "b": 2.894, "c": 4.893, "beta": 102.2}, "sites": [["Ag", "2a", 0, 0, 0], ["Ag", "2a", 0.1177, 0, 0.5809], ["Ag", "2a", 0.3203, 0, 0.8953], ["Ag", "2a", 0.4409, 0, 0.4469], ["Ag", "2a", 0.6754, 0, 0.1017], ["F", "2a", 0.803, 0, 0.4805]], "relaxed_in": "r²SCAN", "before_relaxation": {"source": "a calculated one from the Alexandria database", "space_group": "Cm", "cell": {"a": 14.36, "b": 2.98, "c": 4.922, "beta": 101.6}, "sites": [["Ag", "2a", 0, 0, 0], ["Ag", "2a", 0.1183, 0, 0.5792], ["Ag", "2a", 0.3216, 0, 0.8987], ["Ag", "2a", 0.4422, 0, 0.451], ["Ag", "2a", 0.674, 0, 0.0982], ["F", "2a", 0.8008, 0, 0.4818]]}}, "values": {"formation_energy_eV_per_atom": -0.333, "energy_above_hull_meV_per_atom": 91, "cohesive_energy_eV_per_atom": 2.87, "band_gap_eV": 0.0, "states_at_fermi_level_per_eV_per_atom": 0.23, "unenhanced_sommerfeld_coefficient_mJ_per_K2_per_mol_of_atoms": 0.53, "density_g_per_cm3": 9.41, "volume_Å3_per_atom": 16.42, "magnetic_order": "none", "dimensions_of_bonding": 3, "is_polar": true, "nearest_neighbours_Å": {"Ag–F": 2.31, "Ag–Ag": 2.84}, "neighbours": {"Ag1": "12 Ag at 2.84 to 3.03 Å", "Ag2": "11 Ag at 2.86 to 3.01 Å", "Ag3": "2 F at 2.46 Å (72° apart) and 9 Ag at 2.87 to 3.06 Å", "Ag4": "2 F at 2.47 Å (72° apart) and 10 Ag at 2.86 to 3.06 Å", "Ag5": "1 F at 2.31 Å and 10 Ag at 2.84 to 3.01 Å", "F": "5 Ag (1 at 2.31, 2 at 2.46 and 2 at 2.47 Å) [distorted FAg₅ square pyramid]"}, "lowest_mixture_of_other_formulas": [{"formula": "Ag2F", "space_group": "P-3m1", "share_of_atoms": 0.5, "formation_energy_eV_per_atom": -0.847, "structure_is_from": "the Materials Project"}, {"formula": "Ag", "share_of_atoms": 0.5}], "energy_above_that_mixture_meV_per_atom": 91}, "notes_on_the_results": {"notes": ["No lower state came from starting with parallel spins."]}, "run_times": {"relaxation_and_ground_state": ["The learned potential PET-MAD, first guess at the structure, which DFT may not use (6 atoms): 9 s on 4 vCPUs (AMD EPYC).", "r²SCAN single point, 5 runs (6 atoms): from 21 s (96 k-points, spin-polarised) to 89 s (972 k-points) on 4 vCPUs (Intel Xeon), summing to 3.9 min.", "r²SCAN relaxation (6 atoms, 392 k-points, 8 steps): 34 s on 16 vCPUs (Intel Xeon).", "r²SCAN single point with band energies (6 atoms, 512 k-points, bands at 577 k-points): 43 s on 16 vCPUs (Intel Xeon).", "Together these used 37 vCPU-minutes."]}}